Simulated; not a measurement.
{"formula": "Tl3RhCl7", "space_group": "Cm", "property": "orbital make-up of the electronic states", "method": {"name": "r²SCAN+rVV10, with Löwdin's projections of the states", "program": "our DFT code", "known_error": "In our tests on 61 crystals, our DFT code and VASP agreed within 0.05 eV on a centre and 1 point on a share nine times in ten, but another choice of orbitals often changes a share by 10 to 60% of itself, and typically moves a centre by 0.1 eV, or by 0.3 for an early metal's d and 0.7 for a metal's p."}, "notes": ["Our DFT code projects the states on free atoms' orbitals, made orthogonal by Löwdin's method, and our own script averages over energy, so counts and shares are approximate.", "A shell's centre is the mean energy of the middle 80% of its filled states, over all its element's atoms, and its marks are the means around their 10% and 90% points. Its count includes its share of the bonds, so a formally empty shell has one too.", "Energies are from the Fermi level, and states are counted down to −12 eV, or −17 for Tl 6s, Tl 6p and Cl 3p. A shell may have gaps between its marks, so its centre is a mean and needn't be a level. Weight in a distant band can pull a mark far out, and the centre too.", "Densities of states are of both spins, and are converged to about 5%, except beside narrow peaks and in dips. Those at the Fermi level are averaged over about 0.1 eV, so beside a steep edge they take in its tail.", "The rest of the states lies in shells that aren't named, such as most elements' outer s, or in no orbital, as between the atoms. Most metals' empty p shells aren't projected on, so their neighbours' counts and shares take in part of that weight.", "These states are calculated without spin–orbit coupling, which would split Tl 6p."], "caution": "The crystal's structure or ground state is in some doubt; see the notes after the results.", "values": {"filled_shells": {"Tl 6s": {"electrons_per_atom": 1.8, "centre_eV": -3.68, "lower_mark_eV": -5.7, "upper_mark_eV": -0.3}, "Tl 6p": {"electrons_per_atom": 0.9, "centre_eV": null, "lower_mark_eV": null, "upper_mark_eV": -1.2}, "Rh 4d": {"electrons_per_atom": 7.5, "centre_eV": -2.76, "lower_mark_eV": -5.0, "upper_mark_eV": -0.5}, "Cl 3p": {"electrons_per_atom": 5.3, "centre_eV": -2.69, "lower_mark_eV": -4.9, "upper_mark_eV": -1.0}}, "states_at_the_fermi_level_per_eV_per_atom": 0.65, "mean_states_per_eV_per_atom_in_ranges_from_the_fermi_level": {"−1.5 to 0 eV": 0.74, "−0.3 to 0 eV": 0.69, "0 to 0.3 eV": 0.3, "0 to 1.5 eV": 0.063}, "shares_at_the_fermi_level_percent": {"Cl 3p": 51, "Tl 6s": 27, "Rh 4d": 19, "Tl 6p": 2, "the rest": 1}, "states_at_the_fermi_level_per_eV_per_atom_of_its_element": {"Tl 6s": 0.64, "Tl 6p": 0.039, "Rh 4d": 1.35, "Cl 3p": 0.52}}, "structure": {"cell": {"a": 9.793, "b": 9.864, "c": 6.863, "beta": 117.52}, "sites": [["Tl", "2a", 0, 0, 0], ["Tl", "4b", 0.009, 0.2538, 0.6079], ["Rh", "2a", 0.5133, 0, 0.1238], ["Cl", "2a", 0.3674, 0, 0.3142], ["Cl", "2a", 0.6544, 0, 0.9249], ["Cl", "2a", 1.0452, 0, 0.4279], ["Cl", "4b", 0.1722, 0.3326, 0.359], ["Cl", "4b", 0.355, 0.173, 0.8978]], "relaxed_in": "r²SCAN+rVV10", "starting_structure": "a calculated one from the Alexandria database"}, "ground_state": {"method": "r²SCAN+rVV10", "program": "our DFT code", "energy_above_hull_meV_per_atom": 100, "magnetic_order": "none"}, "notes_on_the_results": {"notes": ["Part of Tl 6p lies far down, among the s bands, which pull its lower mark down to −15.2 eV, and can pull its centre too, which comes out at −5.46 eV, so neither is given as a value.", "Within 1.5 eV of the Fermi level the density of states, per eV and atom and averaged over about 0.1 eV, is highest (1.43) at the lower end of that range. Unaveraged, it is under 0.002, as in a gap or a very light band, from about +0.23 to +1.43 eV.", "The remaining notes are on the crystal's structure and ground state.", "The crystal's relaxation moved far from the starting structure.", "The ground state's Fermi level lies about 0.2 eV below a gap of about 1.2 eV, with 1 hole between them for every 11 atoms.", "In our runs, under 1% of the halogen-rich crystals that began from a measured structure were metals without moments. So the real crystal may distort, split its valences or take moments, and have a gap, though HSE06 seldom opened one in such a metal's own structure."]}, "run_times": {"this_property": ["Our DFT code, r²SCAN+rVV10 single point with density of states (11 atoms, 6×6×6 k-mesh, 1,100-point k-mesh for the density of states): 2.1 min on 16 vCPUs (Intel Xeon)."]}}